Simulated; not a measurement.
{"formula": "CsK2", "space_group": "P6_3/mmc", "property": "surface energy and work function", "of": {"face": "(0 0 0 1)", "terminations": ["K, with Cs at 0.94 Å beneath it as cut", "Cs, with 3 K at 2.84 Å beneath it as cut"]}, "method": {"name": "r²SCAN on a slab", "program": "dft", "known_error": "In our r²SCAN tests, work functions were 0.2 eV too low on average and up to 0.7 (37 faces of 16 crystals), and five elements' mean surface energies within 21% of measurement; compounds' are untested."}, "notes": ["The surface stress is rough: in our test on one face of a metal, it went from 0.8 to 1.9 N/m with the mesh and the thickness.", "The cut breaks 4.1 Cs–Cs (5.64 Å) and 4.1 K–K (4.64 Å) bonds per nm², for the two new faces together.", "The slab's two sides differ, so its energy and stress are their means, and any pair of numbers is in the order of the terminations.", "The slab is bare and stoichiometric. A learned potential (PET-OMat) chose its cut and starting positions, from which r²SCAN relaxed it, with its middle held. A reconstruction may have been missed, and no other thickness was tried."], "caution": "Some of these results are doubtful; see the notes after them.", "values": {"mean_surface_energy_J_per_m2": 0.12, "work_function_eV": [2.04, 1.83], "mean_tensile_surface_stress_averaged_over_directions_N_per_m": 0.0, "outer_atoms_move_out_from_slab_middle_A": [{"K": 0.01}, {"Cs": -0.34}]}, "structure": {"cell": {"a": 9.207, "c": 15.131}, "sites": [["Cs", "4f", "1/3", "2/3", 0.0623], ["K", "2a", 0, 0, 0], ["K", "6h", 0.8312, 0.6624, 0.25]], "relaxed_in": "r²SCAN", "starting_structure": "a measured one from the Crystallography Open Database", "slab": {"atoms": 12, "thickness_A": 15.1, "surface_cell": {"a": 9.21, "b": 9.21, "gamma": 120.0}}}, "ground_state": {"method": "r²SCAN", "program": "dft", "energy_above_hull_meV_per_atom": 1, "magnetic_order": "none"}, "notes_on_the_results": {"notes": ["The surface energy is so low that long-range dispersion forces, which r²SCAN lacks, may add much to it.", "The atoms of so soft a crystal can stay where the learned potential left them, with forces under the limit, so the outer atoms' moves are unsure.", "Another cut of this face gives 0.1 J/m², as the mean of its two sides.", "Another cut of this face gives 0.11 J/m².", "The remaining notes are on the crystal's structure and ground state.", "Its volume ends 6% larger than in the measured structure from which it began, which is beyond the usual error."]}, "run_times": {"this_property": ["The learned potential PET-OMat, first guess at the structure, which DFT may not use (12 atoms): 8 s on 4 vCPUs (AMD EPYC).", "The learned potential PET-OMat, screening and relaxations of candidate slabs, 3 runs (at most 112 atoms): from 25 s (1 face) to 2.8 min (12 faces) on 16 vCPUs (AMD EPYC), summing to 3.9 min.", "r²SCAN relaxation in a fixed cell, 8 runs (cell with vacuum, 4 steps): from 24 s (12 atoms, 16 k-points) to 4.8 min (48 atoms, 6 k-points) on 16 vCPUs (Intel Xeon), summing to 15 min.", "r²SCAN single point, 11 runs: from 11 s (12 atoms, 180 k-points) to 3.8 min (48 atoms, 12 k-points, cell with vacuum) on 16 vCPUs, summing to 18 min.", "r²SCAN single point, 2 runs (12 atoms, 36 k-points, cell with vacuum): 72 s to 1.7 min each on 4 vCPUs (Intel Xeon).", "Together these used 10 vCPU-hours.", "These runs were for 8 cuts of its faces together."]}}